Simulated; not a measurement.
{"formula": "La2Pd3Al4Sn", "space_group": "P-4m2", "property": "Mössbauer parameters", "of": {"nucleus": "119Sn"}, "method": {"name": "r²SCAN", "program": "dft", "known_error": "In our tests its isomer shifts missed 27 measured ones by 0.12 mm/s on average, and its splittings were typically a quarter off, and too large for tin(II)."}, "notes": ["The parameters are for atoms at rest. Velocities are for the γ ray of 23.87 keV. The splitting has the sign of eQVzz, for the excited level's tabulated quadrupole moment Q of −132 mb (Stone, IAEA, INDC(NDS)-0833, 2021).", "The isomer shift is against CaSnO₃ or SnO₂, from the density at the nucleus by a straight line that is fitted to the measured shifts of 27 sites. How well it ranks similar crystals hasn't been tested.", "Spin–orbit coupling is left out, which can move the gradients at and beside Sn. In our tests it moved some heavy elements' by next to nothing, and Bi's in Bi₂Se₃ by over half."], "structure": {"cell": {"a": 4.39, "c": 10.694}, "sites": [["La", "2g", 0, 0.5, 0.2582], ["Pd", "1a", 0, 0, 0], ["Pd", "2g", 0, 0.5, 0.621], ["Al", "1c", 0.5, 0.5, 0.5], ["Al", "1d", 0, 0, 0.5], ["Al", "2g", 0, 0.5, 0.8513], ["Sn", "1b", 0.5, 0.5, 0]], "relaxed_in": "r²SCAN", "starting_structure": "a calculated one from the Alexandria database"}, "values": {"sites": {"Sn": {"isomer_shift_mm_per_s": 1.73, "quadrupole_splitting_mm_per_s": 1.1, "Vzz_1e21_V_per_m2": -13.3, "asymmetry": 0, "Vzz_axis": "along c"}}}, "ground_state": {"method": "r²SCAN", "program": "dft", "energy_above_hull_meV_per_atom": 87, "magnetic_order": "none"}, "notes_on_the_results": {"notes": ["By Löwdin's projections, Sn's valence shell holds 1.19 s and 2.83 p electrons, of which the p orbital along the axis of Vzz holds 1.01 electrons, and the two across it 0.91 each on average. These counts move charge from anions to cations, so they compare only between sites with like neighbours, and to about 0.03 electron. In our tests an imbalance of under 0.2 electron followed the gradient poorly. In a few test crystals an s electron was worth about +3.6 mm/s of shift, and a p electron −0.4."]}, "run_times": {"this_property": ["r²SCAN single point with electric field gradients, 2 runs (10 atoms): 13 s (968 k-points) and 24 s (1,960 k-points) on 16 vCPUs (AMD EPYC).", "r²SCAN single point (10 atoms, 432 k-points): 37 s on 4 vCPUs (Intel Xeon).", "Together these used 12 vCPU-minutes."]}}